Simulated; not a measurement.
{"formula": "Sr3P6O6N8", "space_group": "P-3", "property": "point defect", "of": {"defect": "N vacancy", "site": ["N", "6g", 0.0275, 0.3302, 0.3942]}, "method": {"name": "r²SCAN supercell at one k-point, searched from several starting structures in PBEsol, relaxed in VASP, given its energies by single points in our DFT code, corrected for its size, and set against HSE06's band edges", "program": "VASP 6.6.1 for the supercells' structures, with our DFT code for their energies, our DFT code for the band edges and the permittivity, and pydefect 0.10.1 for the correction", "known_error": "Seven anion vacancies' levels were 0.6 eV from measured ones on average; formation energies were 0.5 eV off for Schottky and Frenkel pairs, nearly all in halides, and a like calculation of neutral oxygen vacancies was 0.8 eV off. All those tests but the oxygen vacancies' had VASP's energies for the supercells, and not our DFT code's. The cells weren't relaxed again in our DFT code, which would usually change the energies only slightly. A capture's relaxation and emission peak are more sensitive to that."}, "notes": ["The remaining notes are on the crystal's structure and ground state.", "The gap in r²SCAN is typically 20 to 30% too narrow, by our tests."], "structure": {"cell": {"a": 7.312, "c": 6.031}, "sites": [["Sr", "1a", 0, 0, 0], ["Sr", "2d", "1/3", "2/3", 0.1158], ["P", "6g", 0.176, 0.3982, 0.6104], ["O", "6g", 0.0739, 0.3641, 0.8387], ["N", "2d", "1/3", "2/3", 0.58], ["N", "6g", 0.0275, 0.3302, 0.3942]], "relaxed_in": "r²SCAN", "starting_structure": "a measured one from the Crystallography Open Database"}, "values": {"host_band_gap_eV": 6.01, "stable_charges": [1, -1, -2, -3], "further_charges_may_be_stable": true, "transition_levels": [{"charges": "+1/-1", "above_valence_band_eV": 3.15, "below_conduction_band_eV": 2.86}, {"charges": "-1/-2", "above_valence_band_eV": 4.42, "below_conduction_band_eV": 1.59}, {"charges": "-2/-3", "above_valence_band_eV": 4.96, "below_conduction_band_eV": 1.05}], "formation_energy_with_fermi_level_at_valence_band_top_eV": {"+1": -0.75, "0": 2.59, "-1": 5.54, "-2": 9.96, "-3": 14.92}, "formation_energy_with_fermi_level_in_mid_gap_eV": 2.25, "growth_for_these_energies": {"chemical_potentials_from_elements_at_0_K_eV": {"N": -0.93}, "in_equilibrium_with": ["elemental P", "solid SrP₂N₄ from the Materials Project", "solid Sr₃(PO₄)₂ from the Materials Project"]}, "unpaired_electrons": {"+1": 0, "-1": 0, "-2": 1, "-3": 0}, "capture_of_a_carrier": {"charge_before": 0, "captures": "electron", "zero_phonon_line_eV": 3.06, "relaxation_energy_eV": 1.41, "mean_phonon_energy_meV": 73, "huang_rhys_factor": 19.4, "classical_barrier_to_nonradiative_capture_eV": 0.48, "emission_peak_if_radiative_eV": 1.65, "emission_width_at_300_K_eV": 0.8}}, "ground_state": {"method": "r²SCAN", "program": "our DFT code", "energy_above_hull_meV_per_atom": 0, "magnetic_order": "none"}, "notes_on_the_results": {"notes": ["Charges from +3 to −3 were calculated, in a supercell of 69 atoms whose images lie 9.5 Å apart. There, at one mean-value k-point, away from Γ, VASP relaxed 19 defect structures with PBEsol, and then, with r²SCAN, the best at each charge that the defect held. A relaxation stops, often at its first step in the second functional, once it is predicted to gain under 4 meV more in the first or 8 meV in the second, and that gain is counted. One that runs out of steps may have up to 50 meV left. The size correction (after Kumagai and Oba) uses a static permittivity of 9.9 to 12.9 by axis. Of two sites it is on the one that is lowest at a charge of +3, by 0.98 eV in PBEsol. Its other charges were started only there, and on another site its levels may differ.", "Aligned by the mean electrostatic potential, HSE06's valence-band top lies 0.63 eV below r²SCAN's, and its conduction-band bottom 0.24 eV above r²SCAN's, whose gap is 5.14 eV with the supercell's settings. Unless it is said below, a deep level stays put while those edges move, so its depth changes by that edge's shift.", "The formation energies and levels are from single points in our DFT code with r²SCAN, at the same k-point, on the structures that VASP relaxed: the perfect cell's and the defect's at charges of +1, 0, −1, −2 and −3. The elements' energies are our DFT code's too, as the chemical potentials are. The structures, the spins, the orbitals that decide which states count and the relaxation that follows a capture are VASP's. So are r²SCAN's own gap and band edges above, and the energy by which the perfect crystal traps a carrier, which therefore compares only roughly with the energies here.", "The level (+1/−1) takes more than one electron at once (negative U), and there the charge 0 lies 0.19 eV higher.", "At a charge of +1, its 2 nearest P (at first 1.60 Å away) move about 0.15 Å inwards. At a charge of −1, its 2 nearest P (at first 1.60 Å away) move about 0.05 Å outwards. At a charge of −2, with one unpaired electron and 53% of the atoms' spin on one P, its 2 nearest P (at first 1.60 Å away) move about 0.05 Å inwards. At a charge of −3, its 2 nearest P (at first 1.60 Å away) move by up to 0.3 Å inwards.", "By these energies the crystal can't form from N₂ and O₂ at 1000 K and 1 bar (−1.03 eV for N and −1.10 eV for O), so the growth that needs the least of those gases is taken, whether or not it is the best.", "At a charge of 0 the defect can capture an electron from the conduction-band bottom, which frees 3.06 eV. The atoms then move, by 3.4 amu^½ Å in mass-weighted distance, and give 1.41 eV to phonons, so the emission peaks at 1.65 eV. Of that relaxation, 0.40 eV is the correction for the cell's size, mostly for the ions' polarisation beyond it. The motion and its forces are only those within the cell. By the forces that set off that motion, the phonons' mean energy is 73 meV, and so the Huang–Rhys factor is 19. That makes the band 0.75 eV wide at half its height in the cold, and 0.80 eV at 300 K. The two states' parabolas cross 0.48 eV up, which is the classical barrier to capture without light. Any error in HSE06's gap passes into these energies. This capture is at the level (0/−1), 2.95 eV above the valence-band top and 3.06 eV below the conduction-band bottom. That isn't among the levels above, since the state at a charge of 0 misses being stable by 0.19 eV where it comes nearest. In that state, with one unpaired electron and 70% of the atoms' spin on two P and one O, its 2 nearest P (at first 1.60 Å away) move by under 0.05 Å on average. Stiff modes rule the phonons' mean energy, so the Huang–Rhys factor is a lower bound. The electron is taken from its band's edge, though by this method it first traps itself in this crystal, by 1.40 eV, which would lower the zero-phonon line by as much. In our tests in GaN, this method's emission peaks were 0.15 to 0.9 eV too low.", "With the Fermi level at the valence-band top, O on N's site and a distant vacancy of O together cost 1.5 eV less by VASP, so there this vacancy may turn into such a pair. A separate search, for the crystal's doping limits, found this defect lower, with a formation energy at the valence-band top of 19.99 eV at a charge of −4 (for a charged state, that is VASP's energy plus the two codes' difference in this study), though perhaps on another site. So a stable charge or a level may be missing or wrong here.", "With the Fermi level less than 0.75 eV above the valence-band top, or less than 1.04 eV below the conduction-band bottom, its energy is below zero, so it would form until it had pushed the Fermi level back.", "The size correction reaches 1.7 eV, so the energy at a charge of −3 is less sure. By this method, the last electron at a charge of −3 is bound hardly more deeply, if at all, than one that traps itself in the perfect crystal, which gains 1.40 eV with its self-interaction avoided. So it may belong or pass to the host, and that charge may not be stable. HSE06 often makes so wide a gap too narrow, by a few tenths of an eV or, in the widest, by over 2 eV, so levels may lie further from one edge or both than is given, and one just inside the true gap may be missed. The edges' error also passes into the formation energies of charged states, and of those with a shallow or localised carrier."]}, "run_times": {"this_property": ["Our DFT code, r²SCAN single point (23 atoms, 4×4×4 k-mesh): 12 s on 4 vCPUs (AMD EPYC).", "Our DFT code, HSE06 single point with band energies (23 atoms, 3×3×3 k-mesh, bands at 2 k-points): 49 s on 16 vCPUs (AMD EPYC).", "Our DFT code, r²SCAN single point with band energies (23 atoms, 80 k-points, bands at 4 k-points): 10 s on 4 vCPUs (AMD EPYC).", "Our DFT code, r²SCAN DFPT Γ-point phonons, permittivity and Born charges with their ground state (23 atoms, 4×4×4 k-mesh, further k-points of its own for the field's response): 53 s on 16 vCPUs (AMD EPYC).", "pydefect, finite-size charge corrections, 22 runs: 2 to 3 s each on 4 vCPUs, summing to 52 s.", "Our DFT code, r²SCAN single point, 6 runs (1 k-point): from 13 s to 4.4 min (both of those: 68 atoms, charged cell) on 4 vCPUs (Intel Xeon), summing to 11 min.", "Its runs, timed or not, include those on the perfect crystal, and any on an element, but not those behind its hull of competing phases."]}}